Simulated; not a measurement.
{"formula": "Mn15Si26", "space_group": "I-42d", "property": "relaxed structure and ground state", "method": {"name": "AM05", "program": "VASP 6.6.1", "in_general": "The crystal is relaxed with density functional theory in VASP, a plane-wave PAW code, using AM05, a GGA functional, with spin. DFT starts from a learned potential's guess (PET-MAD or PET-OMat) where that lies near the starting structure, and from the starting structure too where the guess goes far. A few collinear magnetic orders are tried wherever a moment survives, and the relaxation keeps the starting symmetry unless such an order lowers it. All this is at 0 K, for perfectly ordered crystals, without zero-point energy, spin–orbit coupling, a Hubbard U or long-range dispersion forces. VASP gives the energies, forces and stresses, and our own optimiser moves the atoms and the cell, with the stress corrected for the finite cutoff."}, "structure": {"cell": {"a": 5.429, "c": 64.283}, "sites": [["Mn", "4a", 0, 0, 0], ["Mn", "8c", 0, 0, 0.0663], ["Mn", "8c", 0, 0, 0.1336], ["Mn", "8c", 0, 0, 0.1989], ["Mn", "8c", 0, 0, 0.2674], ["Mn", "8c", 0, 0, 0.3319], ["Mn", "8c", 0, 0, 0.4011], ["Mn", "8c", 0, 0, 0.4653], ["Si", "8d", 0.3475, 0.25, 0.125], ["Si", "16e", 0.1548, 0.6967, 0.2197], ["Si", "16e", 0.1531, 0.2111, 0.8956], ["Si", "16e", 0.1525, 0.7291, 0.4896], ["Si", "16e", 0.164, 0.1692, 0.433], ["Si", "16e", 0.1572, 0.1852, 0.1647], ["Si", "16e", 0.1601, 0.6762, 0.9511]], "relaxed_in": "AM05", "starting_structure": "a measured one from the Crystallography Open Database", "before_relaxation": {"space_group": "I-42d", "cell": {"a": 5.531, "c": 65.311}, "sites": [["Mn", "4a", 0, 0, 0], ["Mn", "8c", 0, 0, 0.0653], ["Mn", "8c", 0, 0, 0.133], ["Mn", "8c", 0, 0, 0.1996], ["Mn", "8c", 0, 0, 0.2669], ["Mn", "8c", 0, 0, 0.3326], ["Mn", "8c", 0, 0, 0.4013], ["Mn", "8c", 0, 0, 0.4644], ["Si", "8d", 0.3479, 0.25, 0.125], ["Si", "16e", 0.1485, 0.6811, 0.2189], ["Si", "16e", 0.1523, 0.2256, 0.8937], ["Si", "16e", 0.1555, 0.7161, 0.4881], ["Si", "16e", 0.1566, 0.1657, 0.432], ["Si", "16e", 0.1591, 0.1878, 0.1652], ["Si", "16e", 0.1642, 0.6833, 0.952]]}}, "values": {"volume_Å3_per_atom": 11.56, "density_g_per_cm3": 5.45, "formation_energy_eV_per_atom": -0.602, "band_gap_eV": 0.0, "magnetic_order": "none"}, "measured": ["The calculation began from the structure of COD 2310427 (Knott et al., Acta Crystallographica, 1967)."], "notes_on_the_results": {"notes": ["Relaxed Mn₁₅Si₂₆: space group I-42d, 82 atoms in the primitive cell, 11.56 Å³ per atom, 5.45 g/cm³", "Neighbours: Mn1, Mn3, Mn5, Mn7 and Mn8 have 8 Si at 2.27 to 2.51 Å and 4 Mn at 2.91 to 2.94 Å. Mn2 has 10 Si (4 at 2.26 to 2.27 and 6 at 2.56 to 2.83 Å) and 4 Mn at 2.89 Å. Mn4 and Mn6 have 8 Si at 2.25 to 2.57 Å and 4 Mn at 2.89 to 2.93 Å. Si1 and Si4 have 4 Mn at 2.30 to 2.43 Å and 6 Si at 2.58 to 2.82 Å. Si2 has 5 Mn at 2.28 to 2.69 Å and 4 Si at 2.45 to 2.72 Å. Si3 has 5 Mn (4 at 2.29 to 2.48 and 1 at 2.83 Å) and 7 Si at 2.51 to 2.84 Å. Si5 and Si7 have 5 Mn at 2.25 to 2.56 Å and 5 Si at 2.41 to 2.72 Å. Si6 has 5 Mn at 2.27 to 2.57 Å and 7 Si at 2.42 to 2.90 Å.", "Formation energy: −0.602 eV per atom, from fcc Mn (space group Fm-3m, not its usual form) and Si (space group Fd-3m).", "Magnetism: no moments. No lower state came from starting with parallel or opposed spins.", "Band gap (AM05): none, so it is a metal. Its Fermi level lies about 0.1 eV below a gap of about 0.8 eV, with 2 holes between them for every 82 atoms. The density of states at the Fermi level, averaged over about 0.1 eV, is 0.45 per eV per atom."]}, "run_times": {"this_calculation": ["The learned potential PET-OMat, first guess at the structure, which DFT may not use (82 atoms): 13 s on 4 vCPUs (AMD EPYC).", "VASP, AM05 single point, 13 runs (82 atoms): from 18 min (49 k-points, light settings) to 63 min (49 k-points, spin-polarised, light settings) on 32 vCPUs, summing to 10 h.", "The learned potential PET-OMat, finite-difference Hessian to precondition DFT's relaxation (82 atoms): 50 s on 4 vCPUs (AMD EPYC).", "VASP, AM05 relaxation (82 atoms, 49 k-points, 8 steps): 2.0 h on 32 vCPUs (AMD EPYC).", "VASP, AM05 single point with band energies (82 atoms, 49 k-points, bands at 35 k-points): 85 min on 32 vCPUs (Intel Xeon).", "Together these used 434 vCPU-hours."]}}